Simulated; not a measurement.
{"formula": "Ag2Ir3O8", "space_group": "C2/m", "property": "band gap", "method": {"name": "HSE06, without phonons or spin–orbit coupling", "program": "dft", "known_error": "We have no test on such magnets, and in our tests on 44 magnetic insulators of 3d metals HSE06 missed the measured gap by 0.7 eV on average."}, "notes": ["Whether the gap is direct is judged in the zone of the magnetic cell, which is twice as large as the crystal's primitive cell and folds its bands.", "In our tests on eight semiconductors of Ru or Ir, HSE06's gaps were 0.3 eV wider than measured on average, and r²SCAN's were the nearer in six.", "HSE06 with spin–orbit coupling isn't set up here for magnets.", "Spin–orbit coupling, which is left out, may change this gap.", "An atomic sphere holds only a third to three quarters of a 4d or 5d ion's spin.", "The remaining notes are on the crystal's structure and ground state.", "Without a U, r²SCAN can turn an insulating oxide or halide with moments into a metal.", "r²SCAN can give a metal moments that are too large, or that the real one lacks, and can choose the wrong order."], "caution": "Some of these results are doubtful; see the notes after them.", "structure": {"cell": {"a": 10.456, "b": 6.224, "c": 5.331, "beta": 101.18}, "sites": [["Ag", "4i", 0.3025, 0, 0.9373], ["Ir", "2a", 0, 0, 0], ["Ir", "4h", 0, 0.2573, 0.5], ["O", "4i", 0.0966, 0, 0.6994], ["O", "4i", 0.3955, 0, 0.3462], ["O", "8j", 0.0929, 0.2219, 0.2243]], "relaxed_in": "r²SCAN", "starting_structure": "a calculated one from the Alexandria database"}, "values": {"band_gap_eV": 0.6, "gap_type": "indirect", "least_direct_gap_eV": 0.75, "band_gap_with_spin_orbit_eV": null, "sizes_of_the_largest_moments_within_atomic_spheres_μB": {"Ir": 0.74, "O": 0.28}}, "ground_state": {"method": "r²SCAN", "program": "dft", "energy_above_hull_meV_per_atom": 98, "band_gap_eV": 0.0, "band_gap_with_spin_orbit_eV": 0.0, "magnetic_order": "antiferromagnetic", "kind_of_order_is_decided_in_this_method": false}, "notes_on_the_results": {"notes": ["HSE06's run for the gap ends with other moments than the ground state's: the net moment per formula unit goes from 0.00 to 1.00 μB and the moment on one Ir goes from 0.00 to 0.41 μB.", "HSE06 can hold up moments and open a false gap in a compound of a 4d or 5d metal that is really a metal, as many ruthenates and molybdates are.", "The structure was relaxed as a metal's, since r²SCAN leaves it no gap.", "The remaining notes are on the crystal's structure and ground state.", "The magnetic order is undecided, since the lowest states are too close to rank with confidence.", "Spin–orbit coupling takes the ground state's density of states at the Fermi level from 0.41 to 0.61 per eV per atom. So large a change may come from a sharp peak, and is then unreliable.", "The moments vanish in a run with spin–orbit coupling, so the magnetic order that is given may exist only without it."]}, "run_times": {"this_property": ["HSE06 single point with band energies, 3 runs (26 atoms, 50 k-points, spin-polarised): from 2.0 min to 6.7 min (both of those: bands at 12 k-points) on 32 vCPUs, summing to 11 min.", "PBEsol+U single point, 6 runs (26 atoms, 9 k-points, spin-polarised): 9 to 54 s each on 4 vCPUs (AMD EPYC), summing to 2.1 min.", "PBEsol+U search for the lowest filling of the orbitals (26 atoms, 9 k-points, spin-polarised, light settings): 13 min on 4 vCPUs (AMD EPYC).", "Together these used 6.9 vCPU-hours."]}}